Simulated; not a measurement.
{"formula": "AlSiTe3", "space_group": "P-31m", "property": "effective masses", "method": {"name": "r²SCAN+rVV10 without spin–orbit coupling or phonons, as the bare bands' conductivity masses, averaged over each edge's carriers at 300 K", "program": "The DFT code and BoltzTraP2 26.3.1", "known_error": "In our tests against HSE06 with spin–orbit coupling, r²SCAN's mean masses were 8% off for the electrons of 12 semiconductors and 13% off for the holes of nine, which were mostly too light."}, "notes": ["A carrier's mass is the harmonic mean over directions.", "The distance to the next band is the least at one k-point, among the states within 0.1 eV of the edge.", "Spin–orbit coupling on its heavy atoms can change the masses markedly.", "Coordinates of k are in the reciprocal axes of the conventional cell.", "The remaining notes are on the crystal's structure and ground state.", "The gap in r²SCAN+rVV10 is typically 20 to 30% too narrow, by our tests.", "With spin–orbit coupling a gap in r²SCAN+rVV10 is usually too narrow, so it needn't be nearer the real one than the gap without."], "caution": "Some of these results are doubtful; see the notes after them.", "values": {"electron_mass_mₑ": 0.42, "electron_masses_by_direction_mₑ": {"in the ab plane": 0.37, "along c": 0.57}, "electron_density_of_states_mass_mₑ": 1.1, "effective_density_of_conduction_states_at_300_K_per_cm3": 3.1e+19, "conduction_bottom_at": "near k = (0.63, −0.27, 0.32)", "distance_to_the_next_conduction_band_eV": 0.0, "hole_mass_mₑ": 0.54, "hole_masses_by_direction_mₑ": {"in the ab plane": 0.42, "along c": 1.4}, "hole_density_of_states_mass_mₑ": 2.5, "effective_density_of_valence_states_at_300_K_per_cm3": 1e+20, "valence_top_at": "K", "distance_to_the_next_valence_band_eV": 0.0}, "structure": {"cell": {"a": 6.863, "c": 7.15}, "sites": [["Al", "2c", "1/3", "2/3", 0], ["Si", "2e", 0, 0, 0.1595], ["Te", "6k", 0.3541, 0, 0.2475]], "relaxed_in": "r²SCAN+rVV10", "starting_structure": "a calculated one from the Materials Project"}, "ground_state": {"method": "r²SCAN+rVV10", "program": "dft", "energy_above_hull_meV_per_atom": 0, "magnetic_order": "none"}, "notes_on_the_results": {"notes": ["With spin–orbit coupling the valence top is at A, so the holes' masses may differ from these.", "A check of the slopes at some points suggests that the interpolation makes the holes about 11% too light."]}, "run_times": {"this_property": ["r²SCAN+rVV10 single point with band energies, 2 runs (10 atoms, 4×4×4 k-mesh): 8 s (bands at 2 k-points) and 12 s (bands at 34 k-points) on 4 vCPUs (AMD EPYC).", "r²SCAN+rVV10 single point with band energies, 5 runs (10 atoms, 4×4×4 k-mesh): from 12 s (bands at 239 k-points) to 15 s (bands at 320 k-points) on 16 vCPUs (AMD EPYC), summing to 67 s.", "BoltzTraP2, band interpolation and Boltzmann transport (10 atoms, 6 bands, 685 irreducible k-points): 23 s on 4 vCPUs (AMD EPYC).", "Together these used 21 vCPU-minutes."]}}